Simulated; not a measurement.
{"formula": "Cs2Au2P2S6", "space_group": "C2/m", "property": "electric field gradients and quadrupole couplings", "method": {"name": "r²SCAN+rVV10", "program": "dft", "known_error": "These runs use's own PAW data, which differ from the ground state's."}, "notes": ["The gradients are for atoms at rest. Vzz is the tensor's principal value of largest size. A coupling is the size of eQVzz/h, for the isotope's tabulated quadrupole moment Q (Stone, IAEA, INDC(NDS)-0833, 2021). A site's number counts its element's sites in the structure's order.", "Spin–orbit coupling is left out, which can move the gradients at and beside Au. In our tests it moved some heavy elements' by next to nothing, and Bi's in Bi₂Se₃ by over half.", "The remaining notes are on the crystal's structure and ground state.", "The gap in r²SCAN+rVV10 is typically 20 to 30% too narrow, by our tests."], "caution": "Some of these results are doubtful; see the notes after them.", "structure": {"cell": {"a": 12.505, "b": 7.084, "c": 7.908, "beta": 112.01}, "sites": [["Cs", "4i", 0.2063, 0, 0.732], ["Au", "4g", 0, 0.2545, 0], ["P", "4i", 0.4708, 0, 0.3462], ["S", "4i", 0.3007, 0, 0.2289], ["S", "8j", 0.0528, 0.2568, 0.3112]], "relaxed_in": "r²SCAN+rVV10", "starting_structure": "a calculated one, made by putting other elements into a structure from the Materials Project or the Crystallography Open Database and relaxing it with the learned potential PET-OMat"}, "values": {"sites": {"Cs": {"Vzz_1e21_V_per_m2": 4.76, "asymmetry": 0.72, "isotope": "133Cs", "quadrupole_coupling_size_MHz": 0.395, "highest_NQR_line_MHz": 0.08}, "Au": {"Vzz_1e21_V_per_m2": -54.0, "asymmetry": 0.07, "Vzz_axis": "towards a neighbouring S", "isotope": "197Au", "quadrupole_coupling_size_MHz": 714, "highest_NQR_line_MHz": 357}, "P": {"Vzz_1e21_V_per_m2": -2.18, "asymmetry": 0.41}, "S1": {"Vzz_1e21_V_per_m2": 19.6, "asymmetry": 0.18, "isotope": "33S", "quadrupole_coupling_size_MHz": 32.9, "highest_NQR_line_MHz": 16.5}, "S2": {"Vzz_1e21_V_per_m2": 17.3, "asymmetry": 0.97, "isotope": "33S", "quadrupole_coupling_size_MHz": 29.0, "highest_NQR_line_MHz": 16.6}}}, "ground_state": {"method": "r²SCAN+rVV10", "program": "dft", "energy_above_hull_meV_per_atom": 0, "magnetic_order": "none"}, "notes_on_the_results": {"notes": ["By Löwdin's projections in the DFT code, Au's d orbitals hold 9.67 electrons, and dxy + dx²−y² − (dxz + dyz)/2 − dz² is +0.25, with z along the axis of Vzz. These counts move charge from anions to cations, so they compare only between sites with like neighbours, and to about 0.03 electron. A positive imbalance makes Vzz more positive, but uneven p orbitals, which aren't counted, often outweigh it.", "The gradient at Au is less sure than the known error says. Those of linear gold(I) were 11 to 38% too small, and those of square-planar gold(III) up to 1.9 mm/s off, most of all where the measured one is near zero.", "Where the asymmetry is near 1, Vzz's sign and axis say little."]}, "run_times": {"this_property": ["r²SCAN+rVV10 single point with electric field gradients (12 atoms, 135 k-points): 38 s on 4 vCPUs (Intel Xeon).", "r²SCAN+rVV10 single point (12 atoms, 135 k-points): 12 s on 16 vCPUs (AMD EPYC).", "Together these used 5.7 vCPU-minutes."]}}